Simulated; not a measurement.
{"formula": "Zr3Zn3N", "space_group": "Fd-3m", "property": "relaxed structure and formation energy", "method": {"name": "r²SCAN", "program": "dft", "known_error": "On alloys and other crystals with few anions or none in our tests, it missed measured formation enthalpies by 0.05 eV per atom and volumes by 1.5% on average."}, "notes": ["A learned potential took the relaxation's first steps, and DFT finished it. No distortion of lower symmetry was looked for, except any that an order of spins or orbitals brings, so the crystal may be unstable against one.", "The hull is built from a list of measured and predicted phases of these elements, in the same method. Most of those were relaxed by a learned potential and then loosely by DFT, which in a few left the potential's cell as it was.", "In our tests the cohesive energies of 22 transition metals missed by 0.4 eV per atom on average, and a compound carries its elements' errors in proportion.", "The states at the Fermi level are averaged over about 0.1 eV.", "A label such as Zn1 counts that element's sites, in the structure's order.", "The formation energy is relative to ω-Zr (lower in r²SCAN than its usual form), hcp Zn and N₂ molecules.", "Our list of phases has no other structure of this formula, so none was compared."], "values": {"formation_energy_eV_per_atom": -0.849, "energy_above_hull_meV_per_atom": 0, "cohesive_energy_eV_per_atom": 4.6, "band_gap_eV": 0.0, "states_at_fermi_level_per_eV_per_atom": 0.54, "unenhanced_sommerfeld_coefficient_mJ_per_K2_per_mol_of_atoms": 1.27, "density_g_per_cm3": 7.29, "volume_Å3_per_atom": 15.75, "magnetic_order": "none", "dimensions_of_bonding": 3, "is_polar": false, "nearest_neighbours_Å": {"Zr–N": 2.26, "Zn–Zn": 2.59}, "neighbours": {"Zr": "2 N at 2.26 Å (141° apart), 6 Zn (2 at 2.91, 2 at 3.11 and 2 at 3.13 Å) and 8 Zr at 3.20 Å", "Zn1": "6 Zn at 2.59 Å and 6 Zr at 3.11 Å [icosahedron]", "Zn2": "6 Zn (3 at 2.59 and 3 at 2.74 Å) and 6 Zr (3 at 2.91 and 3 at 3.13 Å) [icosahedron]", "N": "6 Zr at 2.26 Å [NZr₆ octahedron]"}, "lowest_mixture_of_other_formulas": [{"formula": "ZrZn2", "space_group": "Fd-3m", "share_of_atoms": 0.571, "formation_energy_eV_per_atom": -0.374, "structure_is_from": "the Materials Project"}, {"formula": "Zr3ZnN", "space_group": "Cmcm", "share_of_atoms": 0.238, "formation_energy_eV_per_atom": -1.012, "structure_is_from": "the Materials Project"}, {"formula": "ZrN", "space_group": "P6_3/mmc", "share_of_atoms": 0.191, "formation_energy_eV_per_atom": -1.953, "structure_is_from": "our own calculations"}], "energy_above_that_mixture_meV_per_atom": -23}, "structure": {"origin_choice": 2, "cell": {"a": 12.082}, "sites": [["Zr", "48f", 0.4376, 0.125, 0.125], ["Zn", "16c", 0, 0, 0], ["Zn", "32e", 0.2051, 0.2051, 0.2051], ["N", "16d", 0.5, 0.5, 0.5]], "relaxed_in": "r²SCAN", "before_relaxation": {"source": "a calculated one from the Materials Project", "space_group": "Fd-3m", "origin_choice": 2, "cell": {"a": 12.089}, "sites": [["Zr", "48f", 0.4377, 0.125, 0.125], ["Zn", "16c", 0, 0, 0], ["Zn", "32e", 0.2053, 0.2053, 0.2053], ["N", "16d", 0.5, 0.5, 0.5]]}}, "notes_on_the_results": {"notes": ["The ZrN in the mixture lies 16 meV per atom below a measured form, which is in space group Fm-3m (COD 1538058).", "The relaxed crystal is itself among the listed phases, one from the Materials Project, and the Materials Project or the COD lists a sample in its space group.", "No lower state came from starting with parallel or opposed spins. The first, coarse run had moments, which died in the relaxation."]}, "run_times": {"relaxation_and_ground_state": ["r²SCAN single point, 6 runs (28 atoms): from 22 s (4×4×4 k-mesh, light settings) to 2.4 min (4×4×4 k-mesh, spin-polarised, light settings) on 4 vCPUs, summing to 7.8 min.", "r²SCAN single point, 6 runs: from 7 s (28 atoms, 6×6×6 k-mesh) to 3.3 min (56 atoms, 32 k-points, spin-polarised, light settings) on 16 vCPUs (AMD EPYC), summing to 6.5 min.", "r²SCAN relaxation (28 atoms, 5×5×5 k-mesh, spin-polarised, 5 steps): 72 s on 16 vCPUs (AMD EPYC).", "r²SCAN single point with band energies (28 atoms, 5×5×5 k-mesh, bands at 29 k-points): 9 s on 16 vCPUs (AMD EPYC).", "Together these used 2.6 vCPU-hours."]}}